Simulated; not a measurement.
{"formula": "MgTaIr2", "space_group": "I4/mmm", "property": "surface energy and work function", "of": {"face": "(0 0 1)", "termination": "half a plane of MgTa, with 2 Ir at 1.73 Å beneath it as cut"}, "method": {"name": "r²SCAN on a slab", "program": "dft", "known_error": "In our r²SCAN tests, work functions were 0.2 eV too low on average and up to 0.7 (37 faces of 16 crystals), and five elements' mean surface energies within 21% of measurement; compounds' are untested."}, "notes": ["The surface stress is rough: in our test on one face of a metal, it went from 0.8 to 1.9 N/m with the mesh and the thickness.", "The cut leaves half of one plane on each side, and a face that ends in a whole plane can have very different values.", "The cut breaks 22.5 Mg–Ir (2.73 Å), 22.5 Ta–Ir (2.73 Å) and 11.2 Mg–Ta (2.98 Å) bonds per nm², for the two new faces together.", "The slab is bare and stoichiometric. A learned potential (PET-OMat) chose its cut and starting positions, from which r²SCAN relaxed it. A reconstruction may have been missed, and no other thickness was tried.", "The values leave out spin–orbit coupling."], "values": {"surface_energy_J_per_m2": 2.84, "work_function_eV": 3.55, "tensile_surface_stress_averaged_over_directions_N_per_m": 0.3, "outer_atoms_move_out_from_slab_middle_A": {"Mg": -0.06, "Ta": -0.48}}, "structure": {"cell": {"a": 4.219, "c": 6.915}, "sites": [["Mg", "2a", 0, 0, 0], ["Ta", "2b", 0, 0, 0.5], ["Ir", "4d", 0, 0.5, 0.25]], "relaxed_in": "r²SCAN", "starting_structure": "a calculated one from the Materials Project", "slab": {"atoms": 32, "thickness_A": 13.8, "surface_cell": {"a": 5.97, "b": 5.97, "gamma": 90.0}}}, "ground_state": {"method": "r²SCAN", "program": "dft", "energy_above_hull_meV_per_atom": 0, "magnetic_order": "none"}, "notes_on_the_results": {"notes": ["The remaining notes are on the crystal's structure and ground state.", "The crystal's relaxation began in space group Fm-3m with 4 atoms in the primitive cell, and didn't keep that symmetry."]}, "run_times": {"this_property": ["The learned potential PET-OMat, first guess at the structure, which DFT may not use (8 atoms): 9 s on 4 vCPUs (AMD EPYC).", "The learned potential PET-OMat, screening and relaxations of candidate slabs, 3 runs (at most 96 atoms): from 21 s (1 face) to 91 s (13 faces) on 16 vCPUs (AMD EPYC), summing to 2.4 min.", "r²SCAN relaxation in a fixed cell, 4 runs (cell with vacuum): from 49 s (24 atoms, 45 k-points, 6 steps) to 73 s (40 atoms, 28 k-points, 6 steps) on 16 vCPUs (Intel Xeon), summing to 4.2 min.", "r²SCAN single point, 5 runs: from 29 s (16 atoms, 10×10×10 k-mesh) to 97 s (40 atoms, 60 k-points, cell with vacuum) on 16 vCPUs (Intel Xeon), summing to 4.5 min.", "r²SCAN single point, 2 runs (8 atoms): 81 s (1,638 k-points) and 2.0 min (1,740 k-points) on 4 vCPUs (Intel Xeon).", "Together these used 3.2 vCPU-hours.", "These runs were for 4 cuts of its faces together."]}}